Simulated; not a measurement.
{"formula": "Zr3BP", "space_group": "Cmcm", "property": "relaxed structure and formation energy", "method": {"name": "r²SCAN", "program": "dft", "known_error": "On compounds other than oxides and halides in our tests, it missed measured formation enthalpies by 0.06 eV per atom and volumes by 1.6% on average. Its competing phases and elements may have used any of our builds. Put on one zero, their energies agreed within 0.13 meV per atom in nine of ten, but about one magnetic run in fifty ended in another state."}, "notes": ["A learned potential took the relaxation's first steps, and DFT finished it. No distortion of lower symmetry was looked for, except any that an order of spins or orbitals brings, so the crystal may be unstable against one.", "The hull is built from a list of measured and predicted phases of these elements, in the same method. Most of those were relaxed by a learned potential and then loosely by DFT, which in a few left the potential's cell as it was.", "In our tests the cohesive energies of 22 transition metals missed by 0.4 eV per atom on average, and a compound carries its elements' errors in proportion.", "The states at the Fermi level are averaged over about 0.1 eV.", "A label such as Zr1 counts that element's sites, in the structure's order.", "Our list of phases has no other structure of this formula, so none was compared."], "values": {"formation_energy_eV_per_atom": -0.987, "energy_above_hull_meV_per_atom": 68, "cohesive_energy_eV_per_atom": 6.32, "band_gap_eV": 0.0, "states_at_fermi_level_per_eV_per_atom": 0.63, "unenhanced_sommerfeld_coefficient_mJ_per_K2_per_mol_of_atoms": 1.48, "density_g_per_cm3": 5.99, "volume_Å3_per_atom": 17.48, "magnetic_order": "none", "dimensions_of_bonding": 3, "is_polar": false, "nearest_neighbours_Å": {"Zr–B": 2.35, "Zr–P": 2.69}, "neighbours": {"Zr1": "2 B at 2.35 Å (144° apart), 2 P at 2.69 Å and 12 Zr at 3.34 to 3.67 Å [1 more P at 3.46 Å]", "Zr2": "2 B at 2.39 Å (97° apart), 3 P (2 at 2.78 and 1 at 3.00 Å) and 11 Zr at 3.17 to 3.67 Å", "B": "6 Zr (2 at 2.35 and 4 at 2.39 Å)", "P": "8 Zr (2 at 2.69, 4 at 2.78 and 2 at 3.00 Å)"}, "lowest_mixture_of_other_formulas": [{"formula": "Zr3P", "space_group": "P4_2/n", "share_of_atoms": 0.48, "formation_energy_eV_per_atom": -0.944, "structure_is_from": "the Materials Project"}, {"formula": "ZrB2", "space_group": "P6/mmm", "share_of_atoms": 0.3, "formation_energy_eV_per_atom": -1.063, "structure_is_from": "the Materials Project"}, {"formula": "Zr7P4", "space_group": "C2/m", "share_of_atoms": 0.22, "formation_energy_eV_per_atom": -1.286, "structure_is_from": "the Materials Project"}], "energy_above_that_mixture_meV_per_atom": 68}, "structure": {"cell": {"a": 3.576, "b": 10.935, "c": 8.941}, "sites": [["Zr", "4c", 0, 0.0661, 0.25], ["Zr", "8f", 0, 0.3624, 0.0562], ["B", "4a", 0, 0, 0], ["P", "4c", 0, 0.7502, 0.25]], "relaxed_in": "r²SCAN", "before_relaxation": {"source": "a calculated one from the Open Quantum Materials Database", "space_group": "Cmcm", "cell": {"a": 3.574, "b": 10.942, "c": 8.947}, "sites": [["Zr", "4c", 0, 0.0662, 0.25], ["Zr", "8f", 0, 0.362, 0.0572], ["B", "4a", 0, 0, 0], ["P", "4c", 0, 0.7498, 0.25]]}}, "notes_on_the_results": {"notes": ["Through its 2 P, Zr1 shares edges with 2 Zr, and corners with 10 Zr (Zr–P–Zr 72 to 139°). Through its 3 P, Zr2 shares edges with 4 Zr, and corners with 13 Zr (Zr–P–Zr 72 to 139°). That count leaves out B.", "The formation energy is relative to ω-Zr (lower in r²SCAN than its usual form), α-rhombohedral B and black P (measured enthalpies usually start from red P or else from white P, which lies higher).", "No lower state came from starting with parallel or opposed spins. The first, coarse run had moments, which died in the relaxation."]}, "run_times": {"relaxation_and_ground_state": ["The learned potential PET-MAD, first guess at the structure, which DFT may not use (10 atoms): 10 s on 4 vCPUs (AMD EPYC).", "r²SCAN single point, 8 runs (10 atoms): from 5 s (192 k-points, light settings) to 29 s (576 k-points) on 4 vCPUs, summing to 2.4 min.", "r²SCAN single point, 3 runs (spin-polarised, light settings): from 5 s (10 atoms, 192 k-points) to 38 s (20 atoms, 96 k-points) on 16 vCPUs, summing to 59 s.", "r²SCAN relaxation, 2 runs (10 atoms, 288 k-points, spin-polarised, 6 steps): 35 to 37 s each on 16 vCPUs (Intel Xeon).", "r²SCAN single point with band energies (10 atoms, 288 k-points, bands at 217 k-points): 11 s on 16 vCPUs (Intel Xeon).", "Together these used 48 vCPU-minutes."]}}